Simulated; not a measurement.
{"formula": "Cd(N2H5)2(SO4)2", "space_group": "P-1", "property": "orbital make-up of the electronic states", "method": {"name": "r²SCAN+rVV10, with Löwdin's projections of the states", "program": "our DFT code", "known_error": "In our tests on 61 crystals, our DFT code and VASP agreed within 0.05 eV on a centre and 1 point on a share nine times in ten, but another choice of orbitals often changes a share by 10 to 60% of itself, and typically moves a centre by 0.1 eV, or by 0.3 for an early metal's d and 0.7 for a metal's p."}, "notes": ["Our DFT code projects the states on free atoms' orbitals, made orthogonal by Löwdin's method, and our own script averages over energy, so counts and shares are approximate.", "A shell's centre is the mean energy of the middle 80% of its filled states, over all its element's atoms, and its marks are the means around their 10% and 90% points. Its count includes its share of the bonds, so a formally empty shell has one too.", "What a shell has below the lowest energy that is counted, as in the 2s bands of N, O and F, is left out, so its count can be short.", "In our tests against measurement (in arXiv:1505.05245 and arXiv:2007.11150), r²SCAN put the d states of Zn and Cd 1.6 to 3.2 eV too high.", "Energies are from the valence-band top, and states are counted down to −12 eV, or −17 for Cd 4d. A shell may have gaps between its marks, so its centre is a mean and needn't be a level. Weight in a distant band can pull a mark far out, and the centre too.", "The shares of the highest filled and the lowest empty state are means over any states that are degenerate with them. Those within 0.3 eV can differ, since a flatter band nearby can outweigh that state.", "The remaining notes are on the crystal's structure and ground state.", "The gap in r²SCAN+rVV10 is typically 20 to 30% too narrow, by our tests."], "caution": "Some of these results are doubtful; see the notes after them.", "values": {"filled_shells": {"Cd 4d": {"electrons_per_atom": 10.0, "centre_eV": -6.03, "lower_mark_eV": -7.2, "upper_mark_eV": -4.2}, "N 2p": {"electrons_per_atom": 3.8, "centre_eV": -6.39, "lower_mark_eV": -8.9, "upper_mark_eV": -1.8}, "H 1s": {"electrons_per_atom": 0.4, "centre_eV": -7.15, "lower_mark_eV": -9.2, "upper_mark_eV": -4.2}, "S 3p": {"electrons_per_atom": 1.2, "centre_eV": -5.99, "lower_mark_eV": -7.1, "upper_mark_eV": -3.7}, "O 2p": {"electrons_per_atom": 4.9, "centre_eV": -2.79, "lower_mark_eV": -6.9, "upper_mark_eV": -0.4}}, "shares_within_0.3_eV_of_the_valence_band_top_percent": {"O 2p": 78, "N 2p": 15, "Cd 4d": 4, "the rest": 2}, "shares_within_0.3_eV_of_the_conduction_band_bottom_percent": {"H 1s": 18, "N 2p": 6, "O 2p": 4, "S 3p": 1, "the rest": 72}, "shares_of_the_highest_filled_state_percent": {"O 2p": 65, "N 2p": 26, "Cd 4d": 6, "the rest": 3}, "shares_of_the_lowest_empty_state_percent": {"H 1s": 19, "N 2p": 6, "O 2p": 3, "the rest": 72}}, "structure": {"cell": {"a": 5.494, "b": 5.816, "c": 7.297, "alpha": 92.7, "beta": 103.32, "gamma": 99.73}, "sites": [["Cd", "1a", 0, 0, 0], ["N", "2i", 0.0792, 0.8178, 0.275], ["N", "2i", 0.2775, 0.6817, 0.2857], ["H", "2i", 0.08, 0.2954, 0.7113], ["H", "2i", 0.1368, 0.9282, 0.3962], ["H", "2i", 0.2332, 0.5628, 0.1694], ["H", "2i", 0.3029, 0.5975, 0.4096], ["H", "2i", 0.4439, 0.7973, 0.286], ["S", "2i", 0.3535, 0.731, 0.7774], ["O", "2i", 0.1523, 0.6935, 0.8852], ["O", "2i", 0.3091, 0.5236, 0.6391], ["O", "2i", 0.3346, 0.944, 0.6754], ["O", "2i", 0.3935, 0.2482, 0.0908]], "relaxed_in": "r²SCAN+rVV10", "starting_structure": "a measured one from the Crystallography Open Database"}, "ground_state": {"method": "r²SCAN+rVV10", "program": "our DFT code", "energy_above_hull_meV_per_atom": 98, "magnetic_order": "none"}, "notes_on_the_results": {"notes": ["The rest of the states lies in shells that aren't named, such as most elements' outer s, or in no orbital, as between the atoms. At the conduction-band bottom it is so large that the named shells are a poor description. Most metals' empty p shells aren't projected on, so their neighbours' counts and shares take in part of that weight.", "The remaining notes are on the crystal's structure and ground state.", "Learned potentials relaxed some other structures of this formula and put them higher, and DFT didn't calculate them, so one may still be lower."]}, "run_times": {"this_property": ["Our DFT code, r²SCAN+rVV10 single point with density of states (25 atoms, 100 k-points, 880-point k-mesh for the density of states): 44 s on 16 vCPUs (AMD EPYC)."]}}